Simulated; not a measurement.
{"formula": "CaVO3", "space_group": "Pnma", "property": "core-level shift in X-ray photoemission", "of": {"line": "Ca 2p", "reference": "calcium, in space group 225"}, "method": {"name": "r²SCAN without a U or spin–orbit coupling, with a core electron lifted to the Fermi level on one atom in a supercell of 80 atoms, and the valence electrons relaxed (ΔSCF). Our own script subtracts the reference crystal's result", "program": "VASP 6.6.1", "known_error": "Our only tests on magnets were ten lines of Fe, Co, Ni, NiO, Co₃Sn₂S₂, CuBi₂O₄ and VN (to which r²SCAN gives moments), of which divalent Cu's lay 1.5 eV below the measured one, and the others from 0.7 below to 0.4 above, while in ionic oxides without moments most lines were about 1 eV too high."}, "notes": ["A positive shift is a higher binding energy than the reference's. The initial-state part is from the level's depth in the ground state, and the screening part is positive where the hole is screened less well than in the reference. Satellites, vibrations and surfaces are left out.", "The level's depth is from the crystal's own cell, and the screening part from two runs of the supercell with the same settings, with the hole and without. There the hole's atom is a species of its own, and the others may have softer PAW files.", "The reference was calculated at its measured structure.", "The remaining notes are on the crystal's structure and ground state.", "r²SCAN+U can choose the wrong magnetic order, or give one to a crystal that really has none.", "A U can give moments to a compound with one d electron that really has none, as it does the metal SrVO₃, and VO₂, whose ions really pair."], "caution": "Some of these results are doubtful; see the notes after them.", "values": {"binding_energy_from_the_fermi_level_eV": 345.3, "binding_energy_shift_eV": -0.9, "initial_state_part_eV": -2.73, "screening_part_eV": 1.83, "counted_from": "the Fermi level", "reference_counted_from": "the Fermi level"}, "structure": {"cell": {"a": 5.302, "b": 7.669, "c": 5.296}, "sites": [["Ca", "4c", 0.036, 0.25, 0.4961], ["V", "4a", 0, 0, 0], ["O", "4c", 0.4851, 0.25, 0.5677], ["O", "8d", 0.2183, 0.5343, 0.7011]], "relaxed_in": "r²SCAN+U (U = 1 eV on V)", "starting_structure": "a calculated one from the Materials Project"}, "ground_state": {"method": "r²SCAN+U", "program": "our DFT code", "energy_above_hull_meV_per_atom": 0, "magnetic_order": "antiferromagnetic"}, "notes_on_the_results": {"notes": ["The spins were started in the crystal's antiferromagnetic order, but without its U. The reference, calcium, is calculated with no moments allowed, so any shift includes what the moments themselves do.", "A magnetic oxide or halide that has no gap here may be a false metal, whose orbitals can rearrange throughout the supercell once the hole lowers the symmetry, and so make the hole too cheap. A cell of 40 atoms gives the same cost within 0.1 eV, which shows no sign of such a rearrangement. It doesn't tell whether the real crystal has a gap.", "Its ground state has a gap, but any that it has in VASP's r²SCAN is too narrow to be told from none on this mesh, so it is treated as a metal."]}, "run_times": {"this_property": ["VASP, r²SCAN ground state with its core levels, 2 runs: 11 s (1 atom, 17×17×17 k-mesh) and 12 min (20 atoms, 200 k-points, spin-polarised) on 16 vCPUs.", "VASP, r²SCAN ΔSCF core-level binding energy from a ground state and a core-hole run, 3 runs: from 15 min (27 atoms, 3×3×3 k-mesh) to 58 min (80 atoms, 3×3×3 k-mesh, spin-polarised) on 16 vCPUs (AMD EPYC), summing to 90 min.", "Together these used 27 vCPU-hours.", "Its runs, timed or not, include those on its reference."]}}